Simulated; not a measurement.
{"formula": "PbVO3Cl", "space_group": "Pnma", "property": "each d shell's own U and V, and the gap and moments with them", "method": {"name": "linear response for U and V in r²SCAN, starting from the crystal as relaxed in r²SCAN+rVV10", "program": "dft", "settings": {"element": "V"}, "run_in": "r²SCAN+U+V", "as_run": ["The DFT code calculated U and V by linear response in r²SCAN, without spin and with no atom moved, and repeated that until they were self-consistent."], "by_quantity": ["band gap: r²SCAN with its own U and V"], "in_general": "U, the repulsion within a d shell, and V, that with the ligands' p shells, come from their occupations' response to shifted levels, self-consistently in r²SCAN, on the ground state's structure and magnetic order. A U belongs to its functional and orbitals, here the 2+ ions'. Gaps missed measured ones by 0.4 eV on average in chlorides, bromides and chalcogenides, and 1 in oxides. MnF₂'s is over 3 eV too narrow. The DFT code calculates the states, their responses and each U and V. Our own scripts take means, gaps and orbitals' shares from its outputs, and the middle of any V that it gives only as a range.", "caveats": ["U and V are calculated, but the orbitals on which they act were chosen here partly for giving gaps nearer to some measured ones, perhaps including this crystal's."]}, "notes": ["The DFT code calculated U and V by linear response in r²SCAN, without spin and with no atom moved, and repeated that until they were self-consistent."], "values": {"mean_U_by_linear_response_in_r²SCAN_in_eV": 6.47, "mean_V_to_the_ligands_by_linear_response_in_r²SCAN_in_eV": 1.15, "band_gap_by_r²SCAN+U+V_in_eV": 3.67, "band_gap_by_r²SCAN+U_with_its_own_U_and_no_V_in_eV": 3.23, "largest_moment_of_an_atom_by_r²SCAN+U+V_in_μB": 0}, "structure": {"cell": {"a": 10.026, "b": 5.247, "c": 7.093}, "sites": [["Pb", "4c", 0.1743, 0.25, 0.1051], ["V", "4c", 0.0287, 0.25, 0.5684], ["O", "4c", 0.1404, 0.25, 0.7313], ["O", "8d", 0.0894, 0.0061, 0.3875], ["Cl", "4c", 0.3951, 0.25, 0.4461]], "relaxed_in": "r²SCAN+rVV10", "starting_structure": "a measured one from the Crystallography Open Database"}, "notes_on_the_results": {"notes": ["U: V 6.47 eV. V: V–O 1.23 eV at 1.61 Å and 1.07 eV at 1.91 Å, with 1.20 eV at lengths between.", "Raising the d levels of one V atom drives electrons out of its shell at 0.437 per eV with the potential held, and at 0.119 once the other electrons have responded. U is roughly the difference of those two rates' reciprocals.", "Occupations of the natural d orbitals, out of 1: V, 2.97 electrons, 0.38, 0.36, 0.30 × 2, 0.14 of each spin.", "Band gap: U and V give 3.67 eV, the same U alone gives 3.23 eV, and plain r²SCAN gives 2.30 eV.", "Within 0.3 eV of the k-mesh's band edges, the valence band is 50% Cl p, 27% O p and 22% other orbitals, and the conduction band 80% V d and 12% O p. Here d is counted on the 2+ ions' orbitals, and the other orbitals are all the rest, such as s bands and the other cations' empty shells."]}, "run_times": {"this_calculation": ["r²SCAN+U+V self-consistent Hubbard parameters by DFPT with ground states and bands (24 atoms, 4 k-points, 4-point q-mesh): 5.3 min on 16 vCPUs (AMD EPYC)."]}}